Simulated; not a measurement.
{"formula": "Tl2EuCl8", "space_group": "P2/c", "property": "orbital make-up of the electronic states", "method": {"name": "r²SCAN+rVV10, with Löwdin's projections of the states", "program": "our DFT code", "known_error": "In our tests on 61 crystals, our DFT code and VASP agreed within 0.05 eV on a centre and 1 point on a share nine times in ten, but another choice of orbitals often changes a share by 10 to 60% of itself, and typically moves a centre by 0.1 eV, or by 0.3 for an early metal's d and 0.7 for a metal's p."}, "notes": ["Our DFT code projects the states on free atoms' orbitals, made orthogonal by Löwdin's method, and our own script averages over energy, so counts and shares are approximate.", "A shell's centre is the mean energy of the middle 80% of its filled states, over all its element's atoms, and its marks are the means around their 10% and 90% points. Its count includes its share of the bonds, so a formally empty shell has one too.", "Energies are from the Fermi level, and states are counted down to −12 eV, or −17 for Tl 6s, Tl 6p, Eu 5d and Cl 3p. A shell may have gaps between its marks, so its centre is a mean and needn't be a level. Weight in a distant band can pull a mark far out, and the centre too.", "Densities of states are of both spins, and are converged to about 5%, except beside narrow peaks and in dips. Those at the Fermi level are averaged over about 0.1 eV, so beside a steep edge they take in its tail.", "The rest of the states lies in shells that aren't named, such as most elements' outer s, or in no orbital, as between the atoms. Most metals' empty p shells aren't projected on, so their neighbours' counts and shares take in part of that weight.", "The d shell of Eu is wide enough to take in part of the neighbours' states, so its weight in the filled states and at the Fermi level can be too high.", "These states are calculated without spin–orbit coupling, which would split Eu 4f and Tl 6p.", "The remaining notes are on the crystal's structure and ground state.", "r²SCAN can make the volume of a compound of divalent Eu 5% too small.", "Going by its formulas, the lowest mixture of competing phases holds more trivalent Eu than the crystal does. r²SCAN binds that ion too weakly, and so puts the crystal too low against that mixture, by up to about 30 meV per atom."], "caution": "The crystal's structure or ground state is in some doubt; see the notes after the results.", "values": {"filled_shells": {"Tl 6s": {"electrons_per_atom": 1.1, "centre_eV": -7.36, "lower_mark_eV": -12.5, "upper_mark_eV": -4.2}, "Tl 6p": {"electrons_per_atom": 1.2, "centre_eV": null, "lower_mark_eV": null, "upper_mark_eV": -3.8}, "Eu 5d": {"electrons_per_atom": 1.3, "centre_eV": null, "lower_mark_eV": null, "upper_mark_eV": -3.0}, "Eu 4f": {"electrons_per_atom": 6.7, "centre_eV": -0.24, "lower_mark_eV": -0.4, "upper_mark_eV": -0.1}, "Cl 3p": {"electrons_per_atom": 5.3, "centre_eV": -3.55, "lower_mark_eV": -5.4, "upper_mark_eV": -2.5}}, "states_at_the_fermi_level_per_eV_per_atom": null, "mean_states_per_eV_per_atom_in_ranges_from_the_fermi_level": {"−1.5 to 0 eV": 0.42, "−0.3 to 0 eV": 1.53, "0 to 0.3 eV": 0.42, "0 to 1.5 eV": 0.24}, "shares_at_the_fermi_level_percent": {"Eu 4f": 81, "Cl 3p": 9, "Tl 6s": 8, "Eu 5d": 1, "the rest": 1}, "states_at_the_fermi_level_per_eV_per_atom_of_its_element": null}, "structure": {"cell": {"a": 6.674, "b": 6.967, "c": 13.274, "beta": 105.75}, "sites": [["Tl", "4g", 0.2276, 0.177, 0.4843], ["Eu", "2e", 0, 0.6937, 0.25], ["Cl", "4g", 0.1452, 0.0332, 0.136], ["Cl", "4g", 0.2064, 0.4518, 0.607], ["Cl", "4g", 0.2754, 0.6302, 0.8348], ["Cl", "4g", 0.348, 0.1506, 0.9097]], "relaxed_in": "r²SCAN+rVV10", "starting_structure": "a guess, made by putting other elements into another crystal's structure, and relaxing or resizing it with learned potentials"}, "ground_state": {"method": "r²SCAN+rVV10", "program": "our DFT code", "energy_above_hull_meV_per_atom": 68, "magnetic_order": "antiferromagnetic", "kind_of_order_is_decided_in_this_method": false}, "notes_on_the_results": {"notes": ["Part of Tl 6p lies far down, among the s bands, which pull its lower mark down to −16.2 eV, and can pull its centre too, which comes out at −8.45 eV, so neither is given as a value.", "Part of Eu 5d lies far down, among the s bands, which pull its lower mark down to −16.1 eV, and can pull its centre too, which comes out at −6.64 eV, so neither is given as a value.", "No value is given for the states at the Fermi level, since the states vary too steeply with energy there for an average to describe them.", "Within 1.5 eV of the Fermi level the density of states, per eV and atom and averaged over about 0.1 eV, is highest (1.95) at −0.25 eV. It stays above half of that from −0.38 to −0.08 eV. Unaveraged, it is under 0.002, as in a gap or a very light band, from about −2.10 to −0.40 eV.", "The remaining notes are on the crystal's structure and ground state.", "The crystal's relaxation moved far from the starting structure.", "The crystal's strongest bonds, judged by their lengths, formed layers before its relaxation, and now form a three-dimensional network.", "The magnetic order is undecided, since the lowest states are too close to rank with confidence.", "r²SCAN puts europium's filled 4f states too high, which often closes a gap. In that functional the crystal's electrons nearly fill whole bands, so the real one may well be a semiconductor.", "r²SCAN+rVV10 can choose the wrong magnetic order in a metal."]}, "run_times": {"this_property": ["Our DFT code, r²SCAN+rVV10 single point with density of states (22 atoms, 90 k-points, 600-point k-mesh for the density of states, spin-polarised): 7.2 min on 16 vCPUs (AMD EPYC)."]}}